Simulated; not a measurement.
{"formula": "NiIn2S4", "space_group": "Imma", "property": "dielectric response", "method": {"name": "r²SCAN finite displacements for the vibrations and the Born charges, by forces and Berry phases, and PBEsol+U (U = 6.2 eV on Ni) perturbation theory for the electronic permittivity, at 0 K, in its magnetic order", "program": "dft", "known_error": "In our tests on magnetic insulators, nearly all with a U, PBEsol's electronic permittivity on its own structures was typically 17% above the measured one (17 crystals, whose mean errors ran from 5 to 40%), and in CrN, where it stood in as it does here, both permittivities were about 35% above those of one measured film."}, "notes": ["The indices and the reflectance, at normal incidence, hold well below the gap and above the vibrations, and the polarisability is by Clausius and Mossotti's relation. A single permittivity is a mean over directions, and the single index and the reflectance follow from the mean electronic permittivity. The principal indices are listed lowest first, and the birefringence is their spread.", "Tensors have x along a and y in the plane of a and b, and a Born tensor is that of the atom at its site's listed position, with a row for each direction of the field. An element's sites are numbered in the structure's order.", "The listed frequencies are harmonic, at Γ and transverse, with each degenerate set given once. Stability away from Γ wasn't calculated.", "The remaining notes are on the crystal's structure and ground state.", "r²SCAN can choose the wrong magnetic order, or give one to a crystal that really has none."], "caution": "Some of these results are doubtful; see the notes after them.", "structure": {"cell": {"a": 7.426, "b": 7.523, "c": 10.489}, "sites": [["Ni", "4c", 0.25, 0.25, 0.25], ["In", "4a", 0, 0, 0], ["In", "4e", 0, 0.25, 0.6332], ["S", "8h", 0, 0.0349, 0.2458], ["S", "8i", 0.2407, 0.25, 0.018]], "relaxed_in": "r²SCAN", "starting_structure": "a calculated one from the Materials Project"}, "values": {"static_permittivity": 13.9, "electronic_permittivity": 8.73, "ionic_permittivity": 5.15, "refractive_index": 2.95, "principal_refractive_indices": [2.903, 2.959, 2.999], "birefringence": 0.096, "reflectance_below_the_gap": 0.244, "electronic_polarisability_Å3_per_formula_unit": 25.2, "static_permittivity_tensor": [[13.9, 0, 0], [0, 14.1, 0], [0, 0, 13.7]], "electronic_permittivity_tensor": [[8.43, 0, 0], [0, 9.0, 0], [0, 0, 8.76]], "born_charges_e": [{"site": "Ni", "mean": 1.42, "tensor": [[1.65, 0, 0], [0, 1.25, 0], [-0.03, 0, 1.35]]}, {"site": "In1", "mean": 3.51, "tensor": [[3.34, 0, 0], [0, 3.72, 0.51], [0, 0.55, 3.47]]}, {"site": "In2", "mean": 3.29, "tensor": [[3.03, 0, 0], [0, 3.5, 0], [0, 0, 3.32]]}, {"site": "S1", "mean": -1.93, "tensor": [[-1.45, 0, 0], [0, -2.36, 0.58], [0, 0.51, -1.97]]}, {"site": "S2", "mean": -2.18, "tensor": [[-2.56, 0, 0.64], [0, -1.87, 0], [0.63, 0, -2.1]]}], "infrared_active_frequencies_cm-1": [69, 78, 84, 89, 96, 110, 183, 186, 192, 206, 233, 237, 237, 241, 248, 278, 308, 310, 315, 367], "permittivity_that_each_adds": [0.17, 0.01, 0.22, 0.51, 0.16, 0.17, 0.02, 0.01, 0.08, 0.06, 0.31, 0.25, 1.0, 0.8, 0.34, 0.02, 0.51, 0.36, 0.16, 0.0], "other_optical_frequencies_cm-1": [63, 85, 94, 99, 127, 175, 188, 196, 200, 204, 216, 242, 256, 262, 284, 302, 303, 321, 370], "highest_polar_longitudinal_frequency_cm-1": 367}, "ground_state": {"method": "r²SCAN", "program": "dft", "energy_above_hull_meV_per_atom": 0, "magnetic_order": "antiferromagnetic"}, "notes_on_the_results": {"notes": ["Perturbation theory here doesn't take r²SCAN with spin, so the electronic permittivity is PBEsol+U's, on the same structure. HSE06 gave no electronic permittivity. The response to a field didn't converge with the k-points of our usual mesh, and no finer one was run. So PBEsol stood in for HSE06, with a U of 6.2 eV on Ni. In our tests PBEsol+U's value was 8 to 34% above HSE06's in seven magnets, and 81% in one with a narrow gap, so it doesn't compare well with another crystal's in HSE06.", "Of the 5.15 that the ions add to the mean permittivity, 1.00 comes from the vibration at 237 cm⁻¹ (kinetic energy 74% S and 25% In), 0.80 from that at 241 cm⁻¹ (61% S, 20% Ni and 19% In) and 0.51 from that at 308 cm⁻¹ (89% S and 10% In). The lowest vibration that adds 0.1 or more is at 69 cm⁻¹ (75% In, 13% S and 12% Ni), and adds 0.17. The polar vibrations' mean frequency, weighted by what each adds and taken over inverse squares, is 151 cm⁻¹.", "The lowest optical vibration's kinetic energy is 83% In and 13% S, and the highest one's 99% S.", "With so narrow a gap the electronic permittivity can be far off.", "The structure's symmetry forbids piezoelectricity.", "For comparison, the crystal was relaxed again and calculated wholly in PBEsol, with a U of 6.2 eV on Ni. Its volume there is 1.0% smaller. Its gap on the k-mesh is then 0.94 eV. That gives a mean electronic permittivity of 8.69 and a static one of 14.0, with the lowest vibration at 57 cm⁻¹. That relaxation, and any run in PBEsol with phonons or Berry phases, count in this record's times, but not in its values.", "A separate calculation in HSE06, on the structure that is given, and free to go on to a finer k-mesh, gave a mean electronic permittivity of 7.02.", "The remaining notes are on the crystal's structure and ground state.", "Without a U, the gap in r²SCAN of a compound with moments on an open d shell can be several times too narrow."]}, "run_times": {"this_property": ["r²SCAN finite-difference Γ-point phonons with their ground state (28 atoms, 36 k-points, spin-polarised): 7.6 min on 16 vCPUs (Intel Xeon).", "r²SCAN single point with Berry-phase polarisation, 16 runs (28 atoms, 100 k-points, spin-polarised): 22 s to 2.6 min each on 16 vCPUs, summing to 28 min.", "HSE06 single point (28 atoms, 3×3×3 k-mesh, spin-polarised): 1.7 min on 16 vCPUs (Intel Xeon).", "HSE06 DFPT permittivity and Born charges with their ground state (28 atoms, 3×3×3 k-mesh, spin-polarised): 7.1 h on 32 vCPUs (AMD EPYC).", "PBEsol+U single point (28 atoms, 3×3×3 k-mesh, spin-polarised): 20 s on 4 vCPUs (AMD EPYC).", "PBEsol+U single point, 3 runs (28 atoms, spin-polarised): from 15 s (64 k-points) to 25 s (72 k-points) on 16 vCPUs, summing to 57 s.", "PBEsol+U single point with band energies, 4 runs (28 atoms, 72 k-points, spin-polarised): from 13 s (bands at 4 k-points) to 2.4 min (bands at 72 k-points) on 16 vCPUs (AMD EPYC), summing to 3.4 min.", "PBEsol+U DFPT permittivity and Born charges with their ground state (28 atoms, 36 k-points, 100-point k-mesh for the density and further k-points of its own for the field's response, spin-polarised): 97 s on 32 vCPUs (AMD EPYC).", "PBEsol+U relaxation (28 atoms, 36 k-points, spin-polarised, 5 steps): 19 s on 16 vCPUs (AMD EPYC).", "PBEsol+U DFPT Γ-point phonons, permittivity and Born charges with their ground state (28 atoms, 36 k-points, 100-point k-mesh for the density and further k-points of its own for the field's response, spin-polarised): 4.8 min on 32 vCPUs (AMD EPYC).", "Together these used 242 vCPU-hours."]}}